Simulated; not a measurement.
{"formula": "SrHfO3", "space_group": "Pm-3m", "property": "effective masses", "method": {"name": "r²SCAN without spin–orbit coupling or phonons, as the bare bands' conductivity masses, averaged over each edge's carriers at 300 K", "program": "The DFT code and BoltzTraP2 26.3.1", "known_error": "In our tests against HSE06 with spin–orbit coupling, r²SCAN's mean masses were 8% off for the electrons of 12 semiconductors and 13% off for the holes of nine, which were mostly too light."}, "notes": ["The distance to the next band is the least at one k-point, among the states within 0.1 eV of the edge.", "The remaining notes are on the crystal's structure and ground state.", "The gap in r²SCAN is typically 20 to 30% too narrow, by our tests."], "caution": "The crystal's structure or ground state is in some doubt; see the notes after the results.", "structure": {"cell": {"a": 4.118}, "sites": [["Sr", "1a", 0, 0, 0], ["Hf", "1b", 0.5, 0.5, 0.5], ["O", "3c", 0, 0.5, 0.5]], "relaxed_in": "r²SCAN", "starting_structure": "a calculated one from the Materials Project"}, "values": {"electron_mass_mₑ": 0.51, "electron_density_of_states_mass_mₑ": 1.3, "effective_density_of_conduction_states_at_300_K_per_cm3": 3.9e+19, "conduction_bottom_at": "Γ", "distance_to_the_next_conduction_band_eV": 0.0, "hole_mass_mₑ": 2.0, "hole_density_of_states_mass_mₑ": 5.9, "effective_density_of_valence_states_at_300_K_per_cm3": 3.6e+20, "valence_top_at": "R", "distance_to_the_next_valence_band_eV": 0.0}, "ground_state": {"method": "r²SCAN", "program": "dft", "energy_above_hull_meV_per_atom": 39, "magnetic_order": "none"}, "notes_on_the_results": {"notes": ["Three bands meet at the conduction bottom.", "Three bands meet at the valence top.", "The remaining notes are on the crystal's structure and ground state.", "The crystal lies 39 meV per atom above another structure of this formula, one from the Materials Project in space group Pnma."]}, "run_times": {"this_property": ["r²SCAN single point with band energies, 6 runs (5 atoms, 128 k-points): from 2 s (bands at 40 k-points) to 12 s (bands at 204 k-points) on 4 vCPUs, summing to 35 s.", "BoltzTraP2, band interpolation and Boltzmann transport (5 atoms, 6 bands, 434 irreducible k-points): 24 s on 4 vCPUs (Intel Xeon).", "Together these used 3.9 vCPU-minutes."]}}